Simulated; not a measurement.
{"formula": "SrCuScSe3", "space_group": "Pnma", "property": "relaxed structure and formation energy", "method": {"name": "r²SCAN", "program": "dft", "known_error": "On compounds other than oxides and halides in our tests, it missed measured formation enthalpies by 0.06 eV per atom and volumes by 1.6% on average. Its competing phases and elements may have used any of our builds. Put on one zero, their energies agreed within 0.13 meV per atom in nine of ten, but about one magnetic run in fifty ended in another state."}, "notes": ["A learned potential took the relaxation's first steps, and DFT finished it. No distortion of lower symmetry was looked for, except any that an order of spins or orbitals brings, so the crystal may be unstable against one.", "The hull is built from a list of measured and predicted phases of these elements, in the same method. Most of those were relaxed by a learned potential and then loosely by DFT, which in a few left the potential's cell as it was.", "In our tests the cohesive energies of 22 transition metals missed by 0.4 eV per atom on average, and a compound carries its elements' errors in proportion.", "A label such as Se1 counts that element's sites, in the structure's order.", "r²SCAN puts Cu's and Ag's filled d levels too high, so such a compound's gap is typically 0.6 to 1.1 eV too narrow, and can close."], "values": {"formation_energy_eV_per_atom": -1.687, "energy_above_hull_meV_per_atom": 6, "cohesive_energy_eV_per_atom": 4.57, "band_gap_eV": 0.82, "gap_is_direct": true, "least_direct_gap_eV": 0.82, "density_g_per_cm3": 5.14, "volume_Å3_per_atom": 23.3, "magnetic_order": "none", "dimensions_of_bonding": 3, "is_polar": false, "nearest_neighbours_Å": {"Cu–Se": 2.46, "Sc–Se": 2.67, "Sr–Se": 3.08}, "neighbours": {"Sr": "7 Se at 3.08 to 3.52 Å and 1 Cu at 3.44 Å [1 more Se at 4.21 Å]", "Cu": "4 Se (1 at 2.46, 2 at 2.49 and 1 at 2.51 Å), 2 Cu at 2.68 Å and 2 Sc at 3.23 Å [CuSe₄ tetrahedron, angles 103 to 115°]", "Sc": "6 Se at 2.67 to 2.75 Å and 2 Cu at 3.23 Å [ScSe₆ octahedron, angles 84 to 96°]", "Se1": "3 Sc (1 at 2.71 and 2 at 2.75 Å) and 2 Sr at 3.08 Å", "Se2": "1 Cu at 2.46 Å, 2 Sc at 2.73 Å and 3 Sr (2 at 3.18 and 1 at 3.52 Å)", "Se3": "3 Cu (2 at 2.49 and 1 at 2.51 Å), 1 Sc at 2.67 Å and 2 Sr at 3.12 Å"}, "shortest_distances_of_other_pairs_Å": {"Sr–Sr": 3.98, "Sc–Sc": 3.98}, "lowest_mixture_of_other_formulas": [{"formula": "SrSc2Se4", "space_group": "Pnma", "share_of_atoms": 0.583, "formation_energy_eV_per_atom": -2.106, "structure_is_by_analogy": true}, {"formula": "Cu3Se2", "space_group": "P-42_1m", "share_of_atoms": 0.208, "formation_energy_eV_per_atom": -0.191, "structure_is_from": "the Materials Project"}, {"formula": "SrSe", "space_group": "Fm-3m", "share_of_atoms": 0.167, "formation_energy_eV_per_atom": -2.376, "structure_is_from": "the Materials Project"}, {"formula": "Cu", "share_of_atoms": 0.042}], "energy_above_that_mixture_meV_per_atom": -22}, "structure": {"cell": {"a": 13.565, "b": 3.975, "c": 10.371}, "sites": [["Sr", "4c", 0.2269, 0.25, 0.0406], ["Cu", "4c", 0.4929, 0.25, 0.5863], ["Sc", "4c", 0.015, 0.25, 0.3314], ["Se", "4c", 0.1012, 0.25, 0.5673], ["Se", "4c", 0.3619, 0.25, 0.7504], ["Se", "4c", 0.3997, 0.25, 0.3777]], "relaxed_in": "r²SCAN", "before_relaxation": {"source": "a calculated one from the Open Quantum Materials Database", "space_group": "Pnma", "cell": {"a": 13.552, "b": 3.989, "c": 10.383}, "sites": [["Sr", "4c", 0.2272, 0.25, 0.0424], ["Cu", "4c", 0.4918, 0.25, 0.5885], ["Sc", "4c", 0.016, 0.25, 0.3311], ["Se", "4c", 0.1008, 0.25, 0.5684], ["Se", "4c", 0.3589, 0.25, 0.7527], ["Se", "4c", 0.3984, 0.25, 0.3767]]}}, "notes_on_the_results": {"notes": ["Through its 7 Se, Sr shares faces with 2 Sr, edges with 3 Cu and 4 Sc, and corners with 4 Sr, 3 Cu and 6 Sc. Through its 4 Se, Cu shares edges with 3 Sr, 2 Cu and 2 Sc, and corners with 3 Sr, 2 Cu (Cu–Se–Cu 106°) and 1 Sc. Through its 6 Se, Sc shares edges with 4 Sr, 2 Cu and 4 Sc, and corners with 6 Sr and 1 Cu.", "The formation energy is relative to fcc Sr (ferromagnetic in r²SCAN, unlike the real metal; the moments lower that metal by about 8 meV per Sr atom), fcc Cu, hcp Sc (ferromagnetic in r²SCAN, unlike the real metal; the moments lower that metal by about 40 meV per Sc atom) and trigonal Se.", "The crystal lies 6 meV per atom above another structure of this formula, one from OQMD in space group Cmcm. That structure has a formation energy of −1.692 eV per atom and 22.7 Å³ per atom, and is listed with 24 atoms in its primitive cell. On its own mesh of k-points, that structure's gap is 0.9 eV in r²SCAN (a full calculation, which looks between those k-points, may find it up to 1 eV narrower, or closed).", "No moments survive from a start with parallel spins.", "The band gap is direct, at Γ."]}, "run_times": {"relaxation_and_ground_state": ["The learned potential PET-MAD, first guess at the structure, which DFT may not use (24 atoms): 7 s on 4 vCPUs (Intel Xeon).", "r²SCAN single point (24 atoms, 20 k-points, spin-polarised): 80 s on 4 vCPUs (AMD EPYC).", "r²SCAN single point, 2 runs (24 atoms): 18 s (96 k-points) and 18 s (72 k-points) on 16 vCPUs (Intel Xeon).", "r²SCAN relaxation (24 atoms, 40 k-points, 4 steps): 10 s on 16 vCPUs (AMD EPYC).", "r²SCAN single point with band energies (24 atoms, 48 k-points, bands at 77 k-points): 32 s on 16 vCPUs (Intel Xeon).", "r²SCAN single point with band energies (24 atoms, 48 k-points, bands at 4 k-points): 44 s on 4 vCPUs (Intel Xeon).", "Together these used 30 vCPU-minutes."]}}